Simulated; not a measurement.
{"formula": "BaO", "space_group": "Fm-3m", "property": "the gap and the moments in a hybrid functional", "method": {"name": "a hybrid functional, starting from the crystal as relaxed in r²SCAN", "program": "dft", "settings": {"hybrid": "r2SCANh"}, "run_in": "r²SCANh", "as_run": ["The DFT code calculated the crystal as relaxed in r²SCAN, with no atom moved, in r²SCANh, which has 10% exact exchange at every range, with the rest of exchange and correlation from r²SCAN."], "in_general": "Bands and any moments are made self-consistent in the hybrid from the ground state's magnetic order, with atoms held and without spin–orbit coupling. The less a crystal screens, the more exact exchange it needs. In our tests against 125 nonmagnetic solids' measured gaps, HSE06 was mostly nearer where PBE0 gave under 5 eV, which averaged 0.5 too wide. PBE0 was nearer above. Beyond 6.5 eV both fell short. The DFT code gives the levels and the moments, and our own scripts find the band edges among them."}, "notes": ["The DFT code calculated the crystal as relaxed in r²SCAN, with no atom moved, in r²SCANh, which has 10% exact exchange at every range, with the rest of exchange and correlation from r²SCAN."], "values": {"band_gap_by_r²SCANh_in_eV": 3.12}, "structure": {"cell": {"a": 5.544}, "sites": [["Ba", "4a", 0, 0, 0], ["O", "4b", 0.5, 0.5, 0.5]], "relaxed_in": "r²SCAN", "starting_structure": "a measured one from the Crystallography Open Database"}, "notes_on_the_results": {"notes": ["Band gap (r²SCANh): 3.12 eV, direct, at X. r²SCAN's own gap is 2.38 eV, and direct."]}, "run_times": {"this_calculation": ["r²SCANh single point with band energies (2 atoms, 6×6×6 k-mesh, bands at 1 k-point): 6 s on 16 vCPUs (Intel Xeon)."]}}